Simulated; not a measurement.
{"formula": "Cd2SnO4", "space_group": "Pbam", "property": "relaxed structure and ground state", "method": {"name": "vdW-DF2", "program": "VASP 6.6.1", "in_general": "The crystal is relaxed with density functional theory in VASP, a plane-wave PAW code, using vdW-DF2, a nonlocal van der Waals functional, with spin. DFT starts from a learned potential's guess (PET-MAD or PET-OMat) where that lies near the starting structure, and from the starting structure too where the guess goes far. A few collinear magnetic orders are tried wherever a moment survives, and the relaxation keeps the starting symmetry unless such an order lowers it. All this is at 0 K, for perfectly ordered crystals, without zero-point energy, spin–orbit coupling or a Hubbard U. VASP gives the energies, forces and stresses, and our own optimiser moves the atoms and the cell, with the stress corrected for the finite cutoff."}, "values": {"volume_Å3_per_atom": 13.99, "density_g_per_cm3": 6.91, "formation_energy_eV_per_atom": -1.459, "band_gap_eV": 0.19, "least_direct_gap_eV": 0.2, "magnetic_order": "none"}, "structure": {"cell": {"a": 5.74, "b": 10.331, "c": 3.303}, "sites": [["Cd", "4g", 0.056, 0.3246, 0], ["Sn", "2b", 0, 0, 0.5], ["O", "4g", 0.2354, 0.0388, 0], ["O", "4h", 0.1362, 0.8095, 0.5]], "relaxed_in": "vdW-DF2", "starting_structure": "a measured one from the Crystallography Open Database", "before_relaxation": {"space_group": "Pbam", "cell": {"a": 5.546, "b": 9.888, "c": 3.193}, "sites": [["Cd", "4g", 0.058, 0.32, 0], ["Sn", "2b", 0, 0, 0.5], ["O", "4g", 0.21, 0.05, 0], ["O", "4h", 0.13, 0.81, 0.5]]}}, "measured": ["Measured at an unlisted temperature: a = 5.546 Å, b = 9.888 Å and c = 3.193 Å (Trömel, Zeitschrift für anorganische und allgemeine Chemie 371, 237, 1969; COD 1522049). The relaxed volume is 11.9% larger. In the measured cell, the relaxed fractional coordinates put every atom within 0.18 Å of its measured place."], "notes_on_the_results": {"notes": ["Relaxed Cd₂SnO₄: space group Pbam, 14 atoms in the primitive cell, 13.99 Å³ per atom, 6.91 g/cm³", "Neighbours: Cd has 6 O (1 at 2.32, 4 at 2.42 and 1 at 2.52 Å) [CdO₆ trigonal prism]. Sn has 6 O (2 at 2.12 and 4 at 2.17 Å) [SnO₆ octahedron, angles 81 to 99°]. O1 has 2 Sn at 2.17 Å and 2 Cd at 2.32 and 2.52 Å. O2 has 1 Sn at 2.12 Å and 4 Cd at 2.42 Å. The shortest Cd–Cd distance is 3.26 Å, Sn–Sn 3.30 Å and Cd–Sn 3.54 Å.", "DFT ends in this structure both from the starting structure and from a learned potential's guess.", "Formation energy: −1.459 eV per atom, from hcp Cd (space group P6_3/mmc), grey Sn (space group Fd-3m) and O₂ molecules.", "Magnetism: no moments survive from a start with parallel spins.", "Band gap (vdW-DF2): 0.19 eV, indirect, from the zone-boundary point k = (0, 0, 0.5) to Γ. The least direct gap is 0.20 eV, at Γ. Here k is in the reciprocal axes of the conventional cell."]}, "run_times": {"this_calculation": ["VASP, vdW-DF2 single point, 5 runs (14 atoms): from 78 s (24 k-points, spin-polarised, light settings) to 3.1 min (112 k-points) on 16 vCPUs, summing to 12 min.", "The learned potential PET-OMat, finite-difference Hessian to precondition DFT's relaxation, 2 runs (14 atoms): 10 s each on 4 vCPUs (AMD EPYC).", "VASP, vdW-DF2 relaxation, 2 runs (14 atoms): 3.4 min (60 k-points, 3 steps) and 4.2 min (24 k-points, 5 steps) on 16 vCPUs (AMD EPYC).", "VASP, vdW-DF2 single point with band energies (14 atoms, 112 k-points, bands at 145 k-points): 6.4 min on 16 vCPUs (AMD EPYC).", "Together these used 6.8 vCPU-hours."]}}